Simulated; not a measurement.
{"formula": "Co6Ga5Ge", "space_group": "Cmmm", "property": "altermagnetism and spin splitting", "method": {"name": "r²SCAN", "program": "dft", "known_error": "Its classing of a given order agreed with a second analysis for all 137 antiferromagnets in our tests, so it is as sure as the calculated order and structure."}, "notes": ["The remaining notes are on the crystal's structure and ground state.", "r²SCAN puts the magnetic metals Cr, Fe and Co too low in energy beside many of their compounds, so one that has been made can seem unstable, most of all where that element is among its competing phases.", "r²SCAN can give a metal moments that are too large, or that the real one lacks, and can choose the wrong order."], "caution": "The crystal's structure or ground state is in some doubt; see the notes after the results.", "values": {"is_altermagnet": false, "largest_spin_moment_within_a_sphere_μB": 0.82}, "structure": {"cell": {"a": 4.02, "b": 12.071, "c": 5.783}, "sites": [["Co", "4k", 0, 0, 0.2574], ["Co", "8n", 0, 0.3363, 0.2515], ["Ga", "2b", 0.5, 0, 0], ["Ga", "4i", 0, 0.1667, 0], ["Ga", "4j", 0, 0.1702, 0.5], ["Ge", "2c", 0.5, 0, 0.5]], "relaxed_in": "r²SCAN", "starting_structure": "a calculated one from the Alexandria database"}, "ground_state": {"method": "r²SCAN", "program": "dft", "energy_above_hull_meV_per_atom": 24, "magnetic_order": "antiferromagnetic"}, "notes_on_the_results": {"notes": ["In the calculated order, spins are opposed in half of the Co1–Co2 pairs at 2.82 Å and in none of the Co2–Co2 pairs at 2.87 Å. An element's sites are numbered as they come in the structure. The real crystal's pattern can be another.", "It isn't an altermagnet, since a translation takes one spin's atoms to the other's, which makes the two spins' bands the same at every k-point. None of the orders that were searched is one.", "The remaining notes are on the crystal's structure and ground state.", "In its magnetic order, a distortion strains the crystal by up to 1.7%, which is averaged out in the structure that is given."]}}